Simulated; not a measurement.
{"formula": "UReB4", "space_group": "Pbam", "property": "magnetic ground state among collinear orders", "method": {"name": "r²SCAN", "program": "dft", "known_error": "On compounds of Ce, Yb and the actinides in our tests, it told rightly whether a magnet has a net moment or is an antiferromagnet in 29 of 41, and gave moments to 30 of 43 that have no magnetic order. Its competing phases and elements may have used any of our builds. Put on one zero, their energies agreed within 0.13 meV per atom in nine of ten, but about one magnetic run in fifty ended in another state."}, "notes": ["The moments are spins alone, and a site's is that within a sphere whose radius is about 0.4 of its atom's shortest bond.", "The values with spin–orbit coupling rest on a further run, with no atom moved and the spins started along c. All the others leave it out. A small change in an actinide's spin doesn't show that the coupling matters little.", "A partly filled 5f shell has several states in r²SCAN, and a calculation can end in one that is up to 0.1 eV per atom above the lowest, with another gap and another ranking of the magnetic orders. In our tests, r²SCAN's volumes for metals with moments on uranium ran from 4% too small to 7% too large.", "The moments on uranium are the spins alone, without the orbital moment, which opposes the spin and is usually as large or larger. The real moments on uranium, and their order, may be quite different, and in many such metals they vanish.", "The fillings of the 5f orbitals in these states weren't compared, so some of the difference between them may not be a coupling of the spins.", "DFT can miss strong correlation in the 5f bands of uranium, so the real states at the Fermi level may be quite different.", "r²SCAN can give a metal moments that are too large, or that the real one lacks, and can choose the wrong order."], "caution": "Some of these results are doubtful; see the notes after them.", "structure": {"cell": {"a": 5.935, "b": 11.52, "c": 3.623}, "sites": [["U", "4g", 0.126, 0.1494, 0], ["Re", "4g", 0.1381, 0.4062, 0], ["B", "4h", 0.027, 0.6916, 0.5], ["B", "4h", 0.1147, 0.5465, 0.5], ["B", "4h", 0.1334, 0.9672, 0.5], ["B", "4h", 0.2123, 0.8119, 0.5]], "relaxed_in": "r²SCAN", "starting_structure": "a calculated one from the Materials Project"}, "values": {"magnetic_order": "antiferromagnetic", "kind_of_order_is_decided_in_this_method": true, "net_moment_μB_per_formula_unit": 0.0, "site_moments_μB": {"U": [1.37, -1.37], "Re": [0.05, -0.05]}, "with_spin_orbit": {"sizes_of_spin_moments_μB": {"U": 1.05}}, "without_it_on_the_same_k_points": {"sizes_of_spin_moments_μB": {"U": 1.37}}, "list_of_orders": [{"order": "the ground state's order (spins opposed in all of the U–U pairs at 3.62 Å, 2/3 at 3.76 Å and half at 5.95 Å)", "energy_meV_per_magnetic_atom": -30}, {"order": "spins opposed in all of the U–U pairs at 3.62 Å, all at 3.76 Å and none at 5.95 Å", "energy_meV_per_magnetic_atom": -24}, {"order": "spins opposed in all of the U–U pairs at 3.62 Å, 2/3 at 3.76 Å and 3/4 at 5.95 Å", "energy_meV_per_magnetic_atom": -19.5}, {"order": "parallel spins", "energy_meV_per_magnetic_atom": 0}]}, "ground_state": {"method": "r²SCAN", "program": "dft", "energy_above_hull_meV_per_atom": 0}, "notes_on_the_results": {"notes": ["By their coarse meshes of k-points, the list's energies can be several meV off.", "Spins are opposed in all of the U–U pairs at 3.62 Å and in 2/3 at 3.76 Å.", "This is the lowest state found from 14 collinear starts. The list's distances and energies, per U, are from rougher runs with fewer k-points, on the structure relaxed from parallel spins. With the two compared states relaxed and with the full k-points, this state lies 30 meV per U below parallel spins. The list leaves out further states, from +4.0 up."]}}